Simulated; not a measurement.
{"formula": "C18H17NO3S", "space_group": "P-1", "property": "effective masses", "method": {"name": "r²SCAN+rVV10 without spin–orbit coupling or phonons, as the bare bands' conductivity masses, averaged over each edge's carriers at 300 K", "program": "The DFT code and BoltzTraP2 26.3.1"}, "notes": ["A carrier's mass is the harmonic mean over directions.", "The distance to the next band is the least at one k-point, among the states within 0.1 eV of the edge.", "Values are capped at 50 mₑ. A heavier mass is only rough, and the interpolation's noise can make it far too light.", "Coordinates of k are in the reciprocal axes of the conventional cell.", "The remaining notes are on the crystal's structure and ground state.", "In a crystal of molecules, the gap in r²SCAN+rVV10 was typically 35 to 45% narrower than by G₀W₀ in our tests."], "values": {"electron_mass_mₑ": 3.7, "electron_masses_by_direction_mₑ": {"along a": 1.3, "at 9° from [111]": 29, "at 7° from [01−1]": "over 50"}, "electron_density_of_states_mass_mₑ": 6.3, "effective_density_of_conduction_states_at_300_K_per_cm3": 3.9e+20, "conduction_bottom_at": "zone-boundary point k = (0, 0, 0.5)", "distance_to_the_next_conduction_band_eV": 0.01, "hole_mass_mₑ": 7.1, "hole_masses_by_direction_mₑ": {"at 20° from [11−1]": 3.8, "at 24° from [111]": 7.9, "at 9° from [1−10]": 30}, "hole_density_of_states_mass_mₑ": 6.6, "effective_density_of_valence_states_at_300_K_per_cm3": 4.2e+20, "valence_top_at": "zone-boundary point k = (0.5, −0.5, 0)", "distance_to_the_next_valence_band_eV": 0.0}, "structure": {"cell": {"a": 6.876, "b": 10.578, "c": 10.65, "alpha": 91.03, "beta": 99.9, "gamma": 107.06}, "sites": [["C", "2i", 0.008, 0.2199, 0.2094], ["C", "2i", 0.0428, 0.3703, 0.3927], ["C", "2i", 0.0304, 0.8703, 0.357], ["C", "2i", 0.0823, 0.7146, 0.1605], ["C", "2i", 0.0723, 0.7429, 0.6874], ["C", "2i", 0.1017, 0.3209, 0.7945], ["C", "2i", 0.1298, 0.2418, 0.6948], ["C", "2i", 0.2004, 0.3031, 0.1899], ["C", "2i", 0.2345, 0.4478, 0.3741], ["C", "2i", 0.2134, 0.9068, 0.3096], ["C", "2i", 0.2384, 0.5216, 0.926], ["C", "2i", 0.2403, 0.0073, 0.8963], ["C", "2i", 0.2428, 0.8316, 0.2091], ["C", "2i", 0.3129, 0.4143, 0.2704], ["C", "2i", 0.3504, 0.2018, 0.5613], ["C", "2i", 0.4299, 0.0156, 0.846], ["C", "2i", 0.4322, 0.8635, 0.1574], ["C", "2i", 0.4588, 0.8885, 0.8055], ["H", "2i", 0.0265, 0.0993, 0.0654], ["H", "2i", 0.0151, 0.9288, 0.4369], ["H", "2i", 0.0234, 0.605, 0.5283], ["H", "2i", 0.1034, 0.6538, 0.0843], ["H", "2i", 0.1147, 0.5617, 0.8825], ["H", "2i", 0.2041, 0.4777, 1.015], ["H", "2i", 0.2609, 0.2762, 0.1091], ["H", "2i", 0.2483, 0.1995, 0.4698], ["H", "2i", 0.3213, 0.5333, 0.4392], ["H", "2i", 0.3302, 0.1011, 0.5916], ["H", "2i", 0.3375, 0.9908, 0.3579], ["H", "2i", 0.3853, 0.6005, 0.9472], ["H", "2i", 0.3804, 0.1006, 0.1981], ["H", "2i", 0.4092, 0.8121, 0.8705], ["H", "2i", 0.4608, 0.4752, 0.2524], ["H", "2i", 0.47, 0.7799, 0.1183], ["H", "2i", 0.5102, 0.2465, 0.5516], ["O", "2i", 0.226, 0.0997, 0.9639], ["O", "2i", 0.2666, 0.4281, 0.8391], ["O", "2i", 0.3135, 0.2839, 0.6565], ["N", "2i", 0.0758, 0.8927, 0.8772], ["S", "2i", 0.3102, 0.8277, 0.647]], "relaxed_in": "r²SCAN+rVV10", "starting_structure": "a measured one from the Crystallography Open Database"}, "ground_state": {"method": "r²SCAN+rVV10", "program": "dft", "energy_above_hull_meV_per_atom": 216, "magnetic_order": "none"}, "notes_on_the_results": {"notes": ["Electrons, whose edge lies at the zone-boundary point k = (0, 0, 0.5): 1.29 mₑ along a, 28.9 at 9° from [111] and 370 at 7° from [01−1], with a harmonic mean of 3.68. Their density-of-states mass, with all bands and valleys, is 6.27 mₑ. At the edge's own wavevector, the next band lies 0.06 eV higher. Among the states within 0.1 eV of the edge, that vertical distance falls to about 0.01 eV.", "The remaining notes are on the crystal's structure and ground state.", "Its volume ends 6% smaller than in the measured structure from which it began. The calculation leaves out thermal and zero-point expansion."], "on_the_method": {"known_error": "We have no test on crystals of molecules or on bands as narrow as its electrons' and holes', whose masses depend strongly on the functional, and whose real carriers often hop as small polarons."}}, "run_times": {"this_property": ["r²SCAN+rVV10 single point with band energies, 6 runs (80 atoms, 18 k-points): from 27 s (bands at 1 k-point) to 1.9 min (bands at 320 k-points) on 16 vCPUs, summing to 7.4 min.", "BoltzTraP2, band interpolation and Boltzmann transport (80 atoms, 6 bands, 428 irreducible k-points): 3 s on 4 vCPUs (AMD EPYC).", "Together these used 2.0 vCPU-hours."]}}